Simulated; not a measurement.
{"formula": "AgInMoO5", "space_group": "C2/c", "property": "orbital make-up of the electronic states", "method": {"name": "r²SCAN, with Löwdin's projections of the states", "program": "our DFT code", "known_error": "In our tests on 61 crystals, our DFT code and VASP agreed within 0.05 eV on a centre and 1 point on a share nine times in ten, but another choice of orbitals often changes a share by 10 to 60% of itself, and typically moves a centre by 0.1 eV, or by 0.3 for an early metal's d and 0.7 for a metal's p."}, "notes": ["Our DFT code projects the states on free atoms' orbitals, made orthogonal by Löwdin's method, and our own script averages over energy, so counts and shares are approximate.", "A shell's centre is the mean energy of the middle 80% of its filled states, over all its element's atoms, and its marks are the means around their 10% and 90% points. Its count includes its share of the bonds, so a formally empty shell has one too.", "What a shell has below the lowest energy that is counted, as in the 2s bands of N, O and F, is left out, so its count can be short.", "Energies are from the valence-band top, and states are counted down to −12 eV, or −17 for In 5s. A shell may have gaps between its marks, so its centre is a mean and needn't be a level. Weight in a distant band can pull a mark far out, and the centre too.", "The shares of the highest filled and the lowest empty state are means over any states that are degenerate with them. Those within 0.3 eV can differ, since a flatter band nearby can outweigh that state.", "The rest of the states lies in shells that aren't named, such as most elements' outer s, or in no orbital, as between the atoms. Most metals' empty p shells aren't projected on, so their neighbours' counts and shares take in part of that weight.", "These states are calculated without spin–orbit coupling, which would split In 5p.", "The remaining notes are on the crystal's structure and ground state.", "r²SCAN puts Cu's and Ag's filled d levels too high, so such a compound's gap is typically 0.8 to 1.5 eV too narrow, and can close."], "caution": "The crystal's structure or ground state is in some doubt; see the notes after the results.", "structure": {"cell": {"a": 7.357, "b": 9.338, "c": 7.461, "beta": 111.31}, "sites": [["Ag", "4e", 0, 0.3188, 0.25], ["In", "4a", 0, 0, 0], ["Mo", "4e", 0, 0.665, 0.25], ["O", "4e", 0, 0.0813, 0.25], ["O", "8f", 0.1025, 0.2207, 0.6234], ["O", "8f", 0.1816, 0.4436, 0.9167]], "relaxed_in": "r²SCAN", "starting_structure": "a calculated one from the Alexandria database"}, "values": {"filled_shells": {"Ag 4d": {"electrons_per_atom": 9.9, "centre_eV": -1.55, "lower_mark_eV": -3.1, "upper_mark_eV": -0.4}, "In 5s": {"electrons_per_atom": 0.5, "centre_eV": -5.53, "lower_mark_eV": -7.1, "upper_mark_eV": -2.0}, "In 5p": {"electrons_per_atom": 0.7, "centre_eV": -4.26, "lower_mark_eV": -6.0, "upper_mark_eV": -1.1}, "Mo 4d": {"electrons_per_atom": 3.4, "centre_eV": -5.35, "lower_mark_eV": -6.2, "upper_mark_eV": -3.8}, "O 2p": {"electrons_per_atom": 4.8, "centre_eV": -3.36, "lower_mark_eV": -5.7, "upper_mark_eV": -1.0}}, "shares_within_0.3_eV_of_the_valence_band_top_percent": {"O 2p": 46, "Ag 4d": 45, "Mo 4d": 2, "In 5p": 1, "In 5s": 1, "the rest": 6}, "shares_within_0.3_eV_of_the_conduction_band_bottom_percent": {"Mo 4d": 48, "O 2p": 20, "In 5s": 15, "In 5p": 1, "the rest": 16}, "shares_of_the_highest_filled_state_percent": {"Ag 4d": 48, "O 2p": 46, "In 5p": 1, "the rest": 5}, "shares_of_the_lowest_empty_state_percent": {"Mo 4d": 48, "In 5s": 19, "O 2p": 17, "the rest": 16}}, "ground_state": {"method": "r²SCAN", "program": "our DFT code", "energy_above_hull_meV_per_atom": 79, "magnetic_order": "none"}, "notes_on_the_results": {"notes": ["The remaining notes are on the crystal's structure and ground state.", "The crystal's relaxation moved far from the starting structure."]}, "run_times": {"this_property": ["Our DFT code, r²SCAN single point with density of states (16 atoms, 100 k-points, 800-point k-mesh for the density of states): 31 s on 16 vCPUs (AMD EPYC)."]}}